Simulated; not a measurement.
{"formula": "Ba3PbO4", "space_group": "C2/m", "property": "electric field gradients and quadrupole couplings", "method": {"name": "r²SCAN", "program": "dft", "known_error": "In our tests on 74 crystals, 83 quadrupole couplings of various elements lay typically 10% from the measured ones, and within 25% four times in five, though small ones can be far off."}, "notes": ["The gradients are for atoms at rest. Vzz is the tensor's principal value of largest size. A coupling is the size of eQVzz/h, for the isotope's tabulated quadrupole moment Q (Stone, IAEA, INDC(NDS)-0833, 2021). A site's number counts its element's sites in the structure's order.", "Spin–orbit coupling is left out, which can move the gradients at and beside Pb. In our tests it moved some heavy elements' by next to nothing, and Bi's in Bi₂Se₃ by over half.", "We haven't compared a gradient at Pb with measurement, so the known error doesn't cover it.", "The remaining notes are on the crystal's structure and ground state.", "The gap in r²SCAN is typically 20 to 30% too narrow, by our tests."], "caution": "Some of these results are doubtful; see the notes after them.", "values": {"sites": {"Ba1": {"Vzz_1e21_V_per_m2": 8.37, "asymmetry": 0.07, "isotope": "137Ba", "quadrupole_coupling_size_MHz": 47.8, "highest_NQR_line_MHz": 23.9}, "Ba2": {"Vzz_1e21_V_per_m2": 7.07, "asymmetry": 0.69, "isotope": "137Ba", "quadrupole_coupling_size_MHz": 40.3, "highest_NQR_line_MHz": 21.7}, "Ba3": {"Vzz_1e21_V_per_m2": -6.03, "asymmetry": 0.18, "isotope": "137Ba", "quadrupole_coupling_size_MHz": 34.4, "highest_NQR_line_MHz": 17.3}, "Pb": {"Vzz_1e21_V_per_m2": -38.0, "asymmetry": 0.98}, "O1": {"Vzz_1e21_V_per_m2": 4.05, "asymmetry": 0.08, "Vzz_axis": "along c (towards a neighbouring Pb)", "isotope": "17O", "quadrupole_coupling_size_MHz": 2.51, "highest_NQR_line_MHz": 0.752}, "O2": {"Vzz_1e21_V_per_m2": -0.125, "asymmetry": 0.92, "Vzz_axis": "at 55° to its shortest bond (to Ba)", "isotope": "17O", "quadrupole_coupling_size_MHz": 0.077, "highest_NQR_line_MHz": 0.021}, "O3": {"Vzz_1e21_V_per_m2": 5.79, "asymmetry": 0.03, "Vzz_axis": "towards a neighbouring Pb", "isotope": "17O", "quadrupole_coupling_size_MHz": 3.58, "highest_NQR_line_MHz": 1.08}}}, "structure": {"cell": {"a": 7.734, "b": 7.871, "c": 10.942, "beta": 90.01}, "sites": [["Ba", "4g", 0, 0.248, 0], ["Ba", "4h", 0, 0.2489, 0.5], ["Ba", "4i", 0.2481, 0, 0.7475], ["Pb", "4i", 0.242, 0, 0.2626], ["O", "4i", 0.2476, 0, 0.4878], ["O", "4i", 0.2469, 0, 0.9755], ["O", "8j", 0.047, 0.2042, 0.2565]], "relaxed_in": "r²SCAN", "starting_structure": "a calculated one from the Alexandria database"}, "ground_state": {"method": "r²SCAN", "program": "dft", "energy_above_hull_meV_per_atom": 16, "magnetic_order": "none"}, "notes_on_the_results": {"notes": ["By Löwdin's projections, O1's p orbital along the axis of Vzz holds 1.59 electrons, and the two across it 1.70 each on average; O2's p orbital along the axis of Vzz holds 1.66 electrons, and the two across it 1.66 each on average; O3's p orbital along the axis of Vzz holds 1.55 electrons, and the two across it 1.71 each on average. These counts move charge from anions to cations, so they compare only between sites with like neighbours, and to about 0.03 electron. In our tests an imbalance of under 0.2 electron followed the gradient poorly.", "Where the asymmetry is near 1, Vzz's sign and axis say little.", "The remaining notes are on the crystal's structure and ground state.", "Another structure of this formula, one from our own calculations in space group R3m, lies 14 meV per atom below the crystal."]}, "run_times": {"this_property": ["r²SCAN single point with electric field gradients (16 atoms, 128 k-points): 13 s on 16 vCPUs (Intel Xeon).", "r²SCAN single point (16 atoms, 128 k-points): 19 s on 16 vCPUs (Intel Xeon).", "Together these used 8.5 vCPU-minutes."]}}